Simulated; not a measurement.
{"formula": "Cu2MgCr4S8", "space_group": "R-3m", "property": "orbital make-up of the electronic states", "method": {"name": "r²SCAN, with Löwdin's projections of the states", "program": "our DFT code", "known_error": "In our tests on 61 crystals, our DFT code and VASP agreed within 0.05 eV on a centre and 1 point on a share nine times in ten, but another choice of orbitals often changes a share by 10 to 60% of itself, and typically moves a centre by 0.1 eV, or by 0.3 for an early metal's d and 0.7 for a metal's p."}, "notes": ["Our DFT code projects the states on free atoms' orbitals, made orthogonal by Löwdin's method, and our own script averages over energy, so counts and shares are approximate.", "A shell's centre is the mean energy of the middle 80% of its filled states, over all its element's atoms, and its marks are the means around their 10% and 90% points. Its count includes its share of the bonds, so a formally empty shell has one too.", "Energies are from the valence-band top, and states are counted down to −12 eV, or −17 for Cr 3d and S 3p. A shell may have gaps between its marks, so its centre is a mean and needn't be a level. Weight in a distant band can pull a mark far out, and the centre too.", "The shares of the highest filled and the lowest empty state are means over any states that are degenerate with them. Those within 0.3 eV can differ, since a flatter band nearby can outweigh that state.", "The rest of the states lies in shells that aren't named, such as most elements' outer s, or in no orbital, as between the atoms. Most metals' empty p shells aren't projected on, so their neighbours' counts and shares take in part of that weight.", "The remaining notes are on the crystal's structure and ground state.", "r²SCAN can choose the wrong magnetic order, or give one to a crystal that really has none."], "caution": "The crystal's structure or ground state is in some doubt; see the notes after the results.", "values": {"filled_shells": {"Cu 3d": {"electrons_per_atom": 9.7, "centre_eV": -2.05, "lower_mark_eV": -4.0, "upper_mark_eV": -0.9}, "Cr 3d": {"electrons_per_atom": 4.7, "centre_eV": -2.54, "lower_mark_eV": -5.7, "upper_mark_eV": -1.1}, "S 3p": {"electrons_per_atom": 4.8, "centre_eV": -3.65, "lower_mark_eV": -5.7, "upper_mark_eV": -1.2}}, "shares_within_0.3_eV_of_the_valence_band_top_percent": {"S 3p": 58, "Cu 3d": 23, "Cr 3d": 16, "the rest": 3}, "shares_within_0.3_eV_of_the_conduction_band_bottom_percent": {"Cr 3d": 52, "S 3p": 22, "Cu 3d": 7, "the rest": 19}, "shares_of_the_highest_filled_state_percent": {"S 3p": 70, "Cu 3d": 28, "the rest": 2}, "shares_of_the_lowest_empty_state_percent": {"Cr 3d": 52, "S 3p": 17, "Cu 3d": 9, "the rest": 21}, "other_spins_edge_below_the_valence_band_top_eV": 0.07, "other_spins_edge_above_the_conduction_band_bottom_eV": 0.28, "top_and_bottom_have_opposite_spins": false}, "structure": {"cell": {"a": 7, "c": 17.822}, "sites": [["Cu", "6c", 0, 0, 0.1407], ["Mg", "3a", 0, 0, 0], ["Cr", "3b", 0, 0, 0.5], ["Cr", "9e", 0.5, 0, 0], ["S", "6c", 0, 0, 0.2635], ["S", "18h", 0.1576, 0.8424, 0.5852]], "relaxed_in": "r²SCAN", "starting_structure": "a calculated one from the Materials Project"}, "ground_state": {"method": "r²SCAN", "program": "our DFT code", "energy_above_hull_meV_per_atom": 20, "magnetic_order": "ferromagnetic"}, "notes_on_the_results": {"notes": ["The remaining notes are on the crystal's structure and ground state.", "The crystal's relaxation began in space group P1 with 15 atoms in the primitive cell, and ended within 0.03 Å of the higher symmetry of space group R-3m.", "Learned potentials relaxed some other structures of this formula and put them higher, and DFT didn't calculate them, so one may still be lower.", "Without a U, the gap in r²SCAN of a compound with moments on an open d shell can be several times too narrow."]}, "run_times": {"this_property": ["Our DFT code, r²SCAN single point with density of states (15 atoms, 150 k-points, 1,100-point k-mesh for the density of states, spin-polarised): 4.2 min on 16 vCPUs (AMD EPYC)."]}}